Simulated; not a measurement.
{"formula": "LiSrSb", "space_group": "Pnma", "property": "orbital make-up of the electronic states", "method": {"name": "r²SCAN+rVV10, with Löwdin's projections of the states", "program": "our DFT code", "known_error": "In our tests on 61 crystals, our DFT code and VASP agreed within 0.05 eV on a centre and 1 point on a share nine times in ten, but another choice of orbitals often changes a share by 10 to 60% of itself, and typically moves a centre by 0.1 eV, or by 0.3 for an early metal's d and 0.7 for a metal's p."}, "notes": ["Our DFT code projects the states on free atoms' orbitals, made orthogonal by Löwdin's method, and our own script averages over energy, so counts and shares are approximate.", "A shell's centre is the mean energy of the middle 80% of its filled states, over all its element's atoms, and its marks are the means around their 10% and 90% points. Its count includes its share of the bonds, so a formally empty shell has one too.", "Energies are from the valence-band top, and states are counted down to −17 eV. A shell may have gaps between its marks, so its centre is a mean and needn't be a level. Weight in a distant band can pull a mark far out, and the centre too.", "The shares of the highest filled and the lowest empty state are means over any states that are degenerate with them. Those within 0.3 eV can differ, since a flatter band nearby can outweigh that state.", "The rest of the states lies in shells that aren't named, such as most elements' outer s, or in no orbital, as between the atoms. Most metals' empty p shells aren't projected on, so their neighbours' counts and shares take in part of that weight.", "The empty d shell of Sr is projected on for the shares, and not for the counts.", "The d shell of Sr is wide enough to take in part of the neighbours' states, so its weight in the filled states can be too high.", "These states are calculated without spin–orbit coupling, which would split Sb 5p.", "The remaining notes are on the crystal's structure and ground state.", "Without spin–orbit coupling, a narrow gap in r²SCAN+rVV10 of a compound of Sb, Te, Hg or Tl can be too wide as well as too narrow.", "With spin–orbit coupling a gap in r²SCAN+rVV10 is usually too narrow, so it needn't be nearer the real one than the gap without."], "values": {"filled_shells": {"Sb 5s": {"electrons_per_atom": 1.7, "centre_eV": -8.61, "lower_mark_eV": -8.9, "upper_mark_eV": -7.9}, "Sb 5p": {"electrons_per_atom": 4.9, "centre_eV": -1.75, "lower_mark_eV": -2.9, "upper_mark_eV": -0.9}}, "shares_within_0.3_eV_of_the_valence_band_top_percent": {"Sb 5p": 87, "Sr 4d": 10, "Sb 5s": 1, "the rest": 2}, "shares_within_0.3_eV_of_the_conduction_band_bottom_percent": {"Sr 4d": 79, "Sb 5p": 3, "Sb 5s": 1, "the rest": 17}, "shares_of_the_highest_filled_state_percent": {"Sb 5p": 92, "Sr 4d": 5, "Sb 5s": 1, "the rest": 2}, "shares_of_the_lowest_empty_state_percent": {"Sr 4d": 78, "Sb 5p": 2, "the rest": 19}}, "structure": {"cell": {"a": 8.026, "b": 4.814, "c": 8.43}, "sites": [["Li", "4c", 0.1588, 0.25, 0.0757], ["Sr", "4c", 0.0033, 0.25, 0.7079], ["Sb", "4c", 0.2767, 0.25, 0.4067]], "relaxed_in": "r²SCAN+rVV10", "starting_structure": "a measured one from the Crystallography Open Database"}, "ground_state": {"method": "r²SCAN+rVV10", "program": "our DFT code", "energy_above_hull_meV_per_atom": 0, "magnetic_order": "none"}, "run_times": {"this_property": ["Our DFT code, r²SCAN+rVV10 single point with density of states, 2 runs (12 atoms, 45 k-points, 588-point k-mesh for the density of states): 19 to 23 s each on 16 vCPUs (AMD EPYC).", "Of these, the runs added for the analysis of the shells (methods run: r²SCAN+rVV10) used 5.1 vCPU-minutes.", "Of these, the runs added for the analysis of the band edges (methods run: r²SCAN+rVV10) used 6.1 vCPU-minutes.", "A calculation may also rest on runs that weren't added for it."]}}